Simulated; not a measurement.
{"material": "amorphous Y₅₉Si₄₁ oxide", "nominal_atomic_percent": {"O": 63.03, "Si": 15.16, "Y": 21.81}, "how_its_cells_were_made": "The learned potential PET-MAD-S 1.6 cooled 6 melts of about 100 atoms (starting temperature 4000 to 4400 K) at 87 to 96 K/ps, with its pressure corrected to DFT's, to 45% of their starting temperature, and then to 300 K in a few ps. VASP, in r²SCAN+rVV10 without spin, then relaxed each glass's atoms and volume at 0 K. Springs kept the hot anions from pairing. So fast a quench leaves more disorder than a real glass has, and the composition may really crystallise or unmix.", "cell": "Number 2 of 6. One cell's values scatter about the glass's.", "atoms_in_the_cell": {"O": 63, "Si": 15, "Y": 22}, "structure": {"method": "A learned potential's quench, last relaxed in r²SCAN+rVV10 by our DFT code.", "cubic_cell_side_angstrom": 11.011, "positions_angstrom": {"O": [[6.75, 10.11, 2.65], [0.34, 10.62, 5.57], [4.36, 9.54, 0.45], [4.05, 9.19, 8.75], [10.75, 6.74, 2.24], [1.25, 8.93, 2.46], [7.33, 3.81, 5.31], [4.12, 7.16, 6.28], [9.43, 7.11, 7.44], [5.2, 4.37, 1.63], [10.13, 2.6, 5.35], [0.61, 5.76, 9.5], [0.06, 10.89, 0.71], [5.83, 7.17, 9.03], [9.99, 4.53, 0.41], [1.48, 3.17, 9.59], [2.87, 2.81, 2.49], [4.11, 5.38, 3.87], [1.85, 4.99, 0.94], [7.93, 6.25, 0.74], [7.57, 8.94, 8.16], [1.89, 7.79, 4.74], [7.69, 3.61, 1.22], [8.59, 0.49, 1.47], [6.9, 0.05, 6.44], [7.65, 9.56, 10.69], [8.46, 0.41, 4.11], [6.45, 2.27, 2.96], [7.09, 7.33, 6.04], [10.36, 2.16, 2.2], [4.42, 0.45, 2.29], [6.38, 4.35, 7.56], [4.23, 6.81, 1.7], [3.09, 5.96, 9.86], [6.83, 0.32, 9.07], [7.91, 2.17, 7.45], [9.49, 7.06, 4.88], [1.76, 2.17, 5.78], [4.52, 10.04, 5.56], [9.1, 4.47, 7.21], [9.26, 9.17, 2.7], [10.82, 1.71, 7.71], [9.09, 9.26, 5.8], [10.03, 1.9, 10.54], [4.2, 3.64, 9.09], [5.31, 1.91, 7.45], [1.2, 4.95, 4.03], [6.43, 6.11, 3.33], [2.15, 8.93, 7.02], [1.65, 7.53, 0.31], [8.18, 4.69, 9.7], [9.87, 7.88, 10.06], [5.51, 2.13, 0.42], [2.51, 0.32, 7.93], [4.06, 4.16, 6.55], [2.51, 1.06, 0.01], [9.41, 4.68, 3.49], [1.58, 6.48, 6.98], [4.04, 1.69, 4.55], [1.42, 9.55, 9.45], [0.61, 4.05, 7.01], [2.13, 0.36, 3.34], [9.44, 10.63, 8.67]], "Si": [[7.76, 3.71, 6.86], [8.02, 10.09, 9.21], [4.99, 3.48, 7.74], [6.67, 1.08, 7.64], [5.04, 5.73, 2.56], [8.66, 7.76, 6.16], [1.7, 6.03, 10.7], [3.36, 1.37, 3.08], [8.31, 10.5, 2.76], [8.4, 4.76, 0.28], [0.34, 2.54, 6.44], [6.18, 3.04, 1.57], [2.63, 9.8, 8.38], [2.54, 7.53, 6.19], [10.05, 1.14, 0.96]], "Y": [[9.43, 0.27, 6.44], [8.56, 2.67, 3.62], [2.01, 6.87, 2.66], [5.58, 8.77, 7.19], [2.51, 0.08, 5.64], [3.26, 3.03, 0.08], [5.82, 0.26, 4.37], [10.65, 8.6, 0.88], [5.71, 5.67, 5.49], [0.17, 4.21, 2.18], [2.52, 10.35, 1.32], [0.85, 0.86, 9.57], [0.21, 7.8, 8.5], [8.61, 6.63, 2.84], [7.92, 7.01, 9.41], [2.88, 3.71, 4.63], [5.97, 10.88, 0.62], [10.28, 3.77, 9.23], [10.46, 5.17, 5.47], [10.95, 8.99, 4.3], [4.4, 7.64, 10.48], [2.36, 4.68, 8.2]]}}, "density": {"method": "The volume that VASP's r²SCAN+rVV10 gave after the learned potential's quench.", "known_error": "It was 4% from the measured density (root mean square) in 45 oxide glasses and dense films.", "g_per_cm3": 4.21}, "thermal_conductivity": {"method": "Calculated by the harmonic theory of Allen and Feldman, in r²SCAN+rVV10 without spin, by our plane-wave PAW DFT code. That relaxed the cell's atoms again at its volume, to 0.003 eV/Å, and found its force constants by perturbation theory, at 500 eV and Γ. They were interpolated to 4×4×4 wavevectors, with the long-ranged forces of the Born charges. A mode's diffusivity sums its couplings to the others by the heat flux, and we gave that sum's delta function a Gaussian's standard deviation of 1.2 meV, which is four spacings of the lower half of the modes. The modes have Bose–Einstein statistics, and the structure is frozen at every temperature. Anharmonicity, the long free paths of sound waves, any electrons' heat and a film's interfaces are left out.", "known_error": "It usually reads low, and it failed its check on films. For about 55 bulk oxide glasses at room temperature, it gave a median 0.8 of the measured value, and 0.65 to 1.1 for eight in ten. About a quarter of those were measured as diffusivities, which we multiplied by our own heat capacities. For 19 oxide and nitride films the median was 0.8 too, but that range was 0.5 to 1.6, and it predicted the changes between one laboratory's films no better than assuming none. In–Zn and In–Ga–Zn oxides read 0.45 to 0.75, and no oxide of Hf or Zr could be checked. Other temperatures are nearly unchecked, and the cold values can be much lower still, as Si₃N₄'s was at 100 K.", "at_300_k_w_per_m_k": 0.767, "along_x_y_and_z_at_300_k_w_per_m_k": [0.771, 0.773, 0.756], "by_temperature_w_per_m_k": {"100 K": 0.424, "150 K": 0.566, "200 K": 0.659, "250 K": 0.722, "300 K": 0.767, "400 K": 0.824, "500 K": 0.857, "600 K": 0.878}}, "dielectric_response": {"method": "Perturbation theory in r²SCAN+rVV10 by our DFT code, on a shifted 2×2×2 mesh, with the ions' part from the harmonic modes at Γ. One soft mode can dominate that part in a cell.", "known_error": "These weren't themselves checked against measurements. In 356 oxide cells both constants were a median 2% above those of a method in VASP, whose static constant erred by about 25% against measured oxides. That one was 1.6 to 1.8 times too high for five of nine films with much La or Zr, and only 0.4 to 0.6 of the four highest measured constants, those of Nb₂O₅, SrTa₂O₆, LaLuO₃ and a bismuth borate.", "electronic_dielectric_constant": 3.24, "static_dielectric_constant": 12.7, "mean_born_charges_e": {"O": -2.04, "Si": 3.13, "Y": 3.69}}, "run_times": ["r²SCAN+rVV10 relaxation, perturbation theory with a field and Allen–Feldman sums in our DFT code (100 atoms): 502 s on 16 vCPUs (AMD EPYC)."]}